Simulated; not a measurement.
{"material": "amorphous Ga₂Mg₂O₅ on GaN", "family": "amorphous insulators on GaN and silicon carbide", "design": {"channel": "GaN", "host": "Mg", "guest": "Ga", "share": 0.5, "nitrogen": 0}, "what": "one periodic stack of amorphous Ga₂Mg₂O₅ and GaN(0001), with two interfaces", "formula": "Ga150Mg30H18N120O84", "method": "Quenched from the melt with the learned potential PET-MAD, and partly relaxed in r²SCAN with the channel's inner planes held. The barriers use this stack's line-up, HSE06 edges for the channel, and dielectric-dependent PBE0 edges for the vibrating glass. The channel is two mirrored halves, whose backs are capped with hydrogen and face each other across a gap.", "check_against_measurements": {"summary": "Barriers for holes were compared with 18 photoemission values from three groups, mostly of simple oxides on GaN. A change of insulator within one group's values was 0.63 eV off, against 1.03 eV for predicting no change, but among the metal oxides alone it was hardly better than predicting no change. Barriers for electrons failed the same check (1.6 eV off, no better than no change), and oxynitrides, the interface's own dipole and the other properties are unchecked.", "properties": {"barrier for holes": {"bar": "missed, with an error in a change of 0.63 eV, where 0.5 was allowed and predicting no change gives 1.03", "least_change_taken_as_resolved": "0.65 eV"}}, "failed": {"barrier for electrons": "an error in a change of 1.63 eV, against a bar of 0.50 and 1.60 for predicting no change"}}, "caveats": ["The hybrid's gaps of these glasses can miss those of real films by about 2 eV either way. Silica's is 9.9 eV against a measured 8.9 (Afanas'ev and Stesmans, 2000), and MgO's barriers on GaN are 2.3 eV for holes and 0.1 for electrons, against a measured 1.2 and 2.8 (Supardan and colleagues, 2019)."], "caution": "Some of these results are doubtful; see the notes after them.", "against_photoemission": "This very pair wasn't compared. In the check's Ga₂O₃ on GaN, the insulator's conduction edge over the channel's valence edge is 0.38 eV below one group's measured value, and the barrier for holes is within 0.1 eV of one group's measured value. In the check's MgO on GaN, the insulator's conduction edge over the channel's valence edge is 2.91 eV below one group's measured value, and the barrier for holes is 1.12 eV above one group's measured value. This design may miss by another amount.", "quench_ps": 13.8, "barriers_ev": {"electrons": 0.388, "holes": 1.612}, "r2scan_gap_at_one_k_point_ev": 2.34, "largest_force_left_ev_angstrom": 0.103, "structure_from_learned_potential": {"lattice_angstrom": [[9.567, 5.524, 0.0], [-9.567, 5.524, 0.0], [0.0, 0.0, 47.794]], "sites_fractional": [["Ga", 0.9954, 0.4942, 0.586], ["Ga", 0.1627, 0.8275, 0.5869], ["Ga", 0.9953, 0.9939, 0.5849], ["Ga", 0.1633, 0.331, 0.5869], ["Ga", 0.3283, 0.6649, 0.5886], ["Ga", 0.3318, 0.1649, 0.5866], ["Ga", 0.4979, 0.4983, 0.5871], ["Ga", 0.6617, 0.8303, 0.5867], ["Ga", 0.4992, 0.9964, 0.5874], ["Ga", 0.6642, 0.3303, 0.5865], ["Ga", 0.8314, 0.6625, 0.5855], ["Ga", 0.8309, 0.1643, 0.5873], ["N", 0.1629, 0.6617, 0.5738], ["N", 0.3311, 0.9955, 0.5742], ["N", 0.1639, 0.1643, 0.5734], ["N", 0.3301, 0.4997, 0.5743], ["N", 0.4939, 0.8284, 0.5738], ["N", 0.4983, 0.3316, 0.5733], ["N", 0.665, 0.6652, 0.5732], ["N", 0.8289, 0.9976, 0.5734], ["N", 0.6642, 0.163, 0.5738], ["N", 0.8306, 0.4953, 0.5729], ["N", 0.999, 0.829, 0.5727], ["N", 0.9965, 0.3289, 0.5733], ["Ga", 0.1668, 0.6662, 0.5328], ["Ga", 0.3332, 0.9994, 0.533], ["Ga", 0.1668, 0.1669, 0.5327], ["Ga", 0.3331, 0.5004, 0.5332], ["Ga", 0.4989, 0.8325, 0.5329], ["Ga", 0.5, 0.3334, 0.5327], ["Ga", 0.6663, 0.6665, 0.5327], ["Ga", 0.8325, 0.9999, 0.5326], ["Ga", 0.6664, 0.1661, 0.5328], ["Ga", 0.833, 0.4993, 0.5323], ["Ga", 0.0001, 0.8326, 0.5322], ["Ga", 0.9996, 0.3325, 0.5326], ["N", 0.0, 0.5, 0.5193], ["N", 0.1667, 0.8333, 0.5193], ["N", 0.0, 0.0, 0.5193], ["N", 0.1667, 0.3333, 0.5193], ["N", 0.3333, 0.6667, 0.5193], ["N", 0.3333, 0.1667, 0.5193], ["N", 0.5, 0.5, 0.5193], ["N", 0.6667, 0.8333, 0.5193], ["N", 0.5, 0.0, 0.5193], ["N", 0.6667, 0.3333, 0.5193], ["N", 0.8333, 0.6667, 0.5193], ["N", 0.8333, 0.1667, 0.5193], ["Ga", 0.0, 0.5, 0.4784], ["Ga", 0.1667, 0.8333, 0.4784], ["Ga", 0.0, 0.0, 0.4784], ["Ga", 0.1667, 0.3333, 0.4784], ["Ga", 0.3333, 0.6667, 0.4784], ["Ga", 0.3333, 0.1667, 0.4784], ["Ga", 0.5, 0.5, 0.4784], ["Ga", 0.6667, 0.8333, 0.4784], ["Ga", 0.5, 0.0, 0.4784], ["Ga", 0.6667, 0.3333, 0.4784], ["Ga", 0.8333, 0.6667, 0.4784], ["Ga", 0.8333, 0.1667, 0.4784], ["N", 0.1667, 0.6667, 0.465], ["N", 0.3333, 1.0, 0.465], ["N", 0.1667, 0.1667, 0.465], ["N", 0.3333, 0.5, 0.465], ["N", 0.5, 0.8333, 0.465], ["N", 0.5, 0.3333, 0.465], ["N", 0.6667, 0.6667, 0.465], ["N", 0.8333, 1.0, 0.465], ["N", 0.6667, 0.1667, 0.465], ["N", 0.8333, 0.5, 0.465], ["N", 0.0, 0.8333, 0.465], ["N", 1.0, 0.3333, 0.465], ["Ga", 0.1667, 0.6667, 0.424], ["Ga", 0.3333, 1.0, 0.424], ["Ga", 0.1667, 0.1667, 0.424], ["Ga", 0.3333, 0.5, 0.424], ["Ga", 0.5, 0.8333, 0.424], ["Ga", 0.5, 0.3333, 0.424], ["Ga", 0.6667, 0.6667, 0.424], ["Ga", 0.8333, 1.0, 0.424], ["Ga", 0.6667, 0.1667, 0.424], ["Ga", 0.8333, 0.5, 0.424], ["Ga", 0.0, 0.8333, 0.424], ["Ga", 1.0, 0.3333, 0.424], ["N", 0.0, 0.5, 0.4106], ["N", 0.1667, 0.8333, 0.4106], ["N", 0.0, 0.0, 0.4106], ["N", 0.1667, 0.3333, 0.4106], ["N", 0.3333, 0.6667, 0.4106], ["N", 0.3333, 0.1667, 0.4106], ["N", 0.5, 0.5, 0.4106], ["N", 0.6667, 0.8333, 0.4106], ["N", 0.5, 0.0, 0.4106], ["N", 0.6667, 0.3333, 0.4106], ["N", 0.8333, 0.6667, 0.4106], ["N", 0.8333, 0.1667, 0.4106], ["Ga", 0.0, 0.5, 0.3697], ["Ga", 0.1667, 0.8333, 0.3697], ["Ga", 0.0, 0.0, 0.3697], ["Ga", 0.1667, 0.3333, 0.3697], ["Ga", 0.3333, 0.6667, 0.3697], ["Ga", 0.3333, 0.1667, 0.3697], ["Ga", 0.5, 0.5, 0.3697], ["Ga", 0.6667, 0.8333, 0.3697], ["Ga", 0.5, 0.0, 0.3697], ["Ga", 0.6667, 0.3333, 0.3697], ["Ga", 0.8333, 0.6667, 0.3697], ["Ga", 0.8333, 0.1667, 0.3697], ["N", 0.1667, 0.6667, 0.3563], ["N", 0.3333, 1.0, 0.3563], ["N", 0.1667, 0.1667, 0.3563], ["N", 0.3333, 0.5, 0.3563], ["N", 0.5, 0.8333, 0.3563], ["N", 0.5, 0.3333, 0.3563], ["N", 0.6667, 0.6667, 0.3563], ["N", 0.8333, 1.0, 0.3563], ["N", 0.6667, 0.1667, 0.3563], ["N", 0.8333, 0.5, 0.3563], ["N", 0.0, 0.8333, 0.3563], ["N", 1.0, 0.3333, 0.3563], ["H", 0.3333, 1.0, 0.335], ["H", 0.1667, 0.1667, 0.335], ["H", 0.3333, 0.5, 0.335], ["H", 0.5, 0.8333, 0.335], ["H", 0.6667, 0.6667, 0.335], ["H", 0.6667, 0.1667, 0.335], ["H", 0.8333, 0.5, 0.335], ["H", 0.0, 0.8333, 0.335], ["H", 1.0, 0.3333, 0.335], ["Ga", 0.0044, 0.4982, 0.9986], ["Ga", 0.17, 0.8305, 0.9986], ["Ga", 0.0042, 0.9997, 0.0001], ["Ga", 0.1686, 0.3284, 0.9999], ["Ga", 0.3376, 0.664, 0.9992], ["Ga", 0.3365, 0.163, 0.0023], ["Ga", 0.5051, 0.4992, 0.0005], ["Ga", 0.6726, 0.8348, 0.0007], ["Ga", 0.5009, 0.9965, 0.9993], ["Ga", 0.6716, 0.3326, 0.0018], ["Ga", 0.839, 0.6671, 0.0015], ["Ga", 0.8376, 0.1655, 0.9984], ["N", 0.1714, 0.6643, 0.0128], ["N", 0.3356, 0.9961, 0.014], ["N", 0.17, 0.1644, 0.0139], ["N", 0.3361, 0.4967, 0.0125], ["N", 0.5033, 0.8324, 0.0132], ["N", 0.5034, 0.333, 0.014], ["N", 0.6701, 0.6664, 0.0141], ["N", 0.8381, 0.0007, 0.0133], ["N", 0.6695, 0.1635, 0.0125], ["N", 0.838, 0.4985, 0.0138], ["N", 0.0051, 0.834, 0.0135], ["N", 0.0027, 0.3302, 0.0133], ["Ga", 0.1672, 0.6663, 0.0536], ["Ga", 0.3333, 0.9986, 0.0543], ["Ga", 0.1667, 0.1665, 0.0545], ["Ga", 0.3334, 0.4997, 0.0539], ["Ga", 0.5002, 0.8333, 0.054], ["Ga", 0.5004, 0.3336, 0.0547], ["Ga", 0.6672, 0.6669, 0.0546], ["Ga", 0.8342, 0.0006, 0.0541], ["Ga", 0.6672, 0.1656, 0.0539], ["Ga", 0.8346, 0.4999, 0.0544], ["Ga", 0.0014, 0.8339, 0.0542], ["Ga", 0.0, 0.333, 0.0538], ["N", 0.0, 0.5, 0.0677], ["N", 0.1667, 0.8333, 0.0677], ["N", 0.0, 0.0, 0.0677], ["N", 0.1667, 0.3333, 0.0677], ["N", 0.3333, 0.6667, 0.0677], ["N", 0.3333, 0.1667, 0.0677], ["N", 0.5, 0.5, 0.0677], ["N", 0.6667, 0.8333, 0.0677], ["N", 0.5, 0.0, 0.0677], ["N", 0.6667, 0.3333, 0.0677], ["N", 0.8333, 0.6667, 0.0677], ["N", 0.8333, 0.1667, 0.0677], ["Ga", 0.0, 0.5, 0.1087], ["Ga", 0.1667, 0.8333, 0.1087], ["Ga", 0.0, 0.0, 0.1087], ["Ga", 0.1667, 0.3333, 0.1087], ["Ga", 0.3333, 0.6667, 0.1087], ["Ga", 0.3333, 0.1667, 0.1087], ["Ga", 0.5, 0.5, 0.1087], ["Ga", 0.6667, 0.8333, 0.1087], ["Ga", 0.5, 0.0, 0.1087], ["Ga", 0.6667, 0.3333, 0.1087], ["Ga", 0.8333, 0.6667, 0.1087], ["Ga", 0.8333, 0.1667, 0.1087], ["N", 0.1667, 0.6667, 0.1221], ["N", 0.3333, 1.0, 0.1221], ["N", 0.1667, 0.1667, 0.1221], ["N", 0.3333, 0.5, 0.1221], ["N", 0.5, 0.8333, 0.1221], ["N", 0.5, 0.3333, 0.1221], ["N", 0.6667, 0.6667, 0.1221], ["N", 0.8333, 1.0, 0.1221], ["N", 0.6667, 0.1667, 0.1221], ["N", 0.8333, 0.5, 0.1221], ["N", 0.0, 0.8333, 0.1221], ["N", 1.0, 0.3333, 0.1221], ["Ga", 0.1667, 0.6667, 0.163], ["Ga", 0.3333, 1.0, 0.163], ["Ga", 0.1667, 0.1667, 0.163], ["Ga", 0.3333, 0.5, 0.163], ["Ga", 0.5, 0.8333, 0.163], ["Ga", 0.5, 0.3333, 0.163], ["Ga", 0.6667, 0.6667, 0.163], ["Ga", 0.8333, 1.0, 0.163], ["Ga", 0.6667, 0.1667, 0.163], ["Ga", 0.8333, 0.5, 0.163], ["Ga", 0.0, 0.8333, 0.163], ["Ga", 1.0, 0.3333, 0.163], ["N", 0.0, 0.5, 0.1764], ["N", 0.1667, 0.8333, 0.1764], ["N", 0.0, 0.0, 0.1764], ["N", 0.1667, 0.3333, 0.1764], ["N", 0.3333, 0.6667, 0.1764], ["N", 0.3333, 0.1667, 0.1764], ["N", 0.5, 0.5, 0.1764], ["N", 0.6667, 0.8333, 0.1764], ["N", 0.5, 0.0, 0.1764], ["N", 0.6667, 0.3333, 0.1764], ["N", 0.8333, 0.6667, 0.1764], ["N", 0.8333, 0.1667, 0.1764], ["Ga", 0.0, 0.5, 0.2174], ["Ga", 0.1667, 0.8333, 0.2174], ["Ga", 0.0, 0.0, 0.2174], ["Ga", 0.1667, 0.3333, 0.2174], ["Ga", 0.3333, 0.6667, 0.2174], ["Ga", 0.3333, 0.1667, 0.2174], ["Ga", 0.5, 0.5, 0.2174], ["Ga", 0.6667, 0.8333, 0.2174], ["Ga", 0.5, 0.0, 0.2174], ["Ga", 0.6667, 0.3333, 0.2174], ["Ga", 0.8333, 0.6667, 0.2174], ["Ga", 0.8333, 0.1667, 0.2174], ["N", 0.1667, 0.6667, 0.2308], ["N", 0.3333, 1.0, 0.2308], ["N", 0.1667, 0.1667, 0.2308], ["N", 0.3333, 0.5, 0.2308], ["N", 0.5, 0.8333, 0.2308], ["N", 0.5, 0.3333, 0.2308], ["N", 0.6667, 0.6667, 0.2308], ["N", 0.8333, 1.0, 0.2308], ["N", 0.6667, 0.1667, 0.2308], ["N", 0.8333, 0.5, 0.2308], ["N", 0.0, 0.8333, 0.2308], ["N", 1.0, 0.3333, 0.2308], ["H", 0.3333, 1.0, 0.2521], ["H", 0.1667, 0.1667, 0.2521], ["H", 0.3333, 0.5, 0.2521], ["H", 0.5, 0.8333, 0.2521], ["H", 0.6667, 0.6667, 0.2521], ["H", 0.6667, 0.1667, 0.2521], ["H", 0.8333, 0.5, 0.2521], ["H", 0.0, 0.8333, 0.2521], ["H", 1.0, 0.3333, 0.2521], ["Ga", 0.423, 0.7011, 0.8869], ["O", 0.4507, 0.5685, 0.8254], ["O", 0.3715, 0.6788, 0.9605], ["O", 0.3648, 0.8711, 0.6762], ["Mg", 0.3219, 0.9937, 0.6454], ["Ga", 0.1307, 0.637, 0.6467], ["O", 0.562, 0.6942, 0.9091], ["O", 0.8039, 0.3024, 0.8798], ["Ga", 0.1098, 0.4486, 0.7102], ["O", 0.2992, 0.2794, 0.9152], ["Ga", 0.2854, 0.3973, 0.8409], ["O", 0.1377, 0.7641, 0.842], ["Ga", 0.0085, 0.329, 0.9473], ["O", 0.6126, 0.481, 0.7953], ["O", 0.3616, 0.3605, 0.6714], ["O", 0.3682, 0.2937, 0.8243], ["Mg", 0.8283, 0.8821, 0.8415], ["O", 0.841, 0.819, 0.6669], ["O", 0.1506, 0.9812, 0.6671], ["O", 0.1518, 0.0077, 0.9154], ["Ga", 0.8154, 0.4822, 0.6466], ["Mg", 0.3234, 0.8154, 0.9433], ["Ga", 0.5733, 0.0195, 0.7474], ["Ga", 0.1888, 0.156, 0.9444], ["Mg", 0.4934, 0.3271, 0.6467], ["O", 0.6518, 0.8288, 0.6252], ["Mg", 0.1636, 0.9519, 0.8344], ["O", 0.1605, 0.3581, 0.8123], ["O", 0.014, 0.0029, 0.9607], ["O", 0.2916, 0.9655, 0.7253], ["O", 0.1554, 0.2998, 0.9611], ["O", 0.4851, 0.0019, 0.9603], ["O", 0.9082, 0.9656, 0.8065], ["O", 0.7143, 0.6962, 0.8574], ["O", 0.3136, 0.6703, 0.6291], ["Mg", 0.0107, 0.1663, 0.8155], ["O", 0.3301, 0.5151, 0.8756], ["O", 0.3838, 0.4992, 0.7719], ["Ga", 0.419, 0.3648, 0.7882], ["O", 0.8155, 0.3223, 0.6682], ["Mg", 0.9219, 0.0986, 0.7064], ["O", 0.9701, 0.6579, 0.7856], ["O", 0.1535, 0.8112, 0.6264], ["O", 0.7917, 0.9398, 0.7282], ["O", 0.4987, 0.6802, 0.6709], ["Mg", 0.7719, 0.3092, 0.7101], ["Ga", 0.3029, 0.0323, 0.7649], ["O", 0.5379, 0.5261, 0.9611], ["O", 0.9507, 0.7556, 0.7238], ["Mg", 0.1113, 0.9313, 0.7071], ["Mg", 0.5767, 0.6542, 0.7849], ["Mg", 0.6677, 0.6685, 0.6427], ["O", 0.4569, 0.0229, 0.7754], ["O", 0.6658, 0.9889, 0.67], ["O", 0.0085, 0.479, 0.9612], ["O", 0.6573, 0.6584, 0.7134], ["O", 0.3303, 0.0432, 0.8593], ["Mg", 0.3299, 0.4982, 0.6467], ["O", 0.448, 0.8088, 0.8548], ["Mg", 0.8263, 0.9826, 0.6467], ["Mg", 0.6197, 0.8265, 0.7023], ["O", 0.4971, 0.5016, 0.6252], ["Ga", 0.4248, 0.7218, 0.8217], ["O", 0.8313, 0.1659, 0.6269], ["O", 0.1342, 0.4778, 0.6699], ["O", 0.0036, 0.1804, 0.769], ["Mg", 0.3083, 0.7832, 0.7146], ["O", 0.2465, 0.6472, 0.8047], ["Mg", 0.8388, 0.9915, 0.9412], ["Ga", 0.5017, 0.1664, 0.9479], ["Ga", 0.067, 0.6299, 0.8156], ["O", 0.8728, 0.8111, 0.9131], ["O", 0.5051, 0.9924, 0.6266], ["Ga", 0.4478, 0.0438, 0.6972], ["O", 0.8999, 0.4514, 0.8198], ["O", 0.4999, 0.1587, 0.6667], ["O", 0.0976, 0.0936, 0.7194], ["Ga", 0.9953, 0.8284, 0.6457], ["Mg", 0.3007, 0.8522, 0.8678], ["O", 0.6299, 0.1893, 0.8236], ["Mg", 0.8265, 0.6614, 0.69], ["Mg", 0.1499, 0.1425, 0.6404], ["O", 0.9878, 0.4818, 0.6254], ["O", 0.168, 0.8221, 0.9607], ["O", 0.5978, 0.1449, 0.7197], ["O", 0.0672, 0.4583, 0.7649], ["Mg", 0.476, 0.2048, 0.8391], ["O", 0.9329, 0.2795, 0.7183], ["O", 0.8192, 0.4028, 0.7496], ["O", 0.154, 0.3269, 0.6258], ["Mg", 0.0103, 0.8265, 0.9434], ["Ga", 0.2188, 0.3633, 0.8977], ["Ga", 0.8024, 0.7788, 0.7347], ["O", 0.496, 0.8546, 0.7285], ["O", 0.1659, 0.9592, 0.7912], ["Mg", 0.8106, 0.9736, 0.7723], ["Ga", 0.7174, 0.6758, 0.895], ["Ga", 0.9923, 0.3149, 0.6483], ["O", 0.3322, 0.7814, 0.9039], ["O", 0.6816, 0.8398, 0.9619], ["Ga", 0.5303, 0.6825, 0.9476], ["O", 0.9787, 0.6464, 0.666], ["O", 0.6519, 0.3335, 0.9625], ["Ga", 0.162, 0.2236, 0.7484], ["Ga", 0.6636, 0.1544, 0.6492], ["O", 0.8544, 0.1623, 0.9596], ["O", 0.8753, 0.1703, 0.843], ["O", 0.5899, 0.3716, 0.8608], ["O", 0.5748, 0.836, 0.7988], ["Mg", 0.7839, 0.467, 0.7877], ["O", 0.3272, 0.1613, 0.6248], ["Mg", 0.0024, 0.595, 0.7485], ["O", 0.8985, 0.0611, 0.9014], ["O", 0.5173, 0.195, 0.9105], ["Ga", 0.7996, 0.29, 0.8404], ["O", 0.6675, 0.3269, 0.6254], ["O", 0.0129, 0.1707, 0.6692], ["O", 0.9868, 0.9782, 0.6233], ["O", 0.1358, 0.6188, 0.7193], ["O", 0.8345, 0.6552, 0.624], ["O", 0.3213, 0.2179, 0.7621], ["O", 0.0524, 0.3493, 0.9093], ["Ga", 0.6665, 0.343, 0.8916], ["Ga", 0.2197, 0.4899, 0.7847], ["O", 0.8462, 0.6604, 0.9631], ["Mg", 0.514, 0.5195, 0.6908], ["O", 0.7374, 0.1075, 0.77], ["Ga", 0.5011, 0.835, 0.6497], ["Ga", 0.9405, 0.2189, 0.8803], ["Ga", 0.9072, 0.285, 0.7584], ["Mg", 0.9635, 0.8343, 0.7879], ["Mg", 0.5939, 0.5171, 0.8379], ["Mg", 0.5958, 0.0286, 0.8029], ["Mg", 0.3286, 0.1372, 0.8944], ["Ga", 0.0004, 0.9708, 0.8929], ["O", 0.014, 0.9536, 0.8562], ["O", 0.3421, 0.1644, 0.9633], ["O", 0.2183, 0.3738, 0.7223], ["O", 0.7049, 0.5108, 0.9107], ["O", 0.772, 0.7659, 0.7718], ["O", 0.674, 0.5019, 0.6691], ["Ga", 0.6931, 0.5088, 0.949], ["O", 0.137, 0.2596, 0.8649], ["Mg", 0.1988, 0.2459, 0.6921]]}, "structure_after_r2scan": {"lattice_angstrom": [[9.567, 5.524, 0.0], [-9.567, 5.524, 0.0], [0.0, 0.0, 47.794]], "sites_fractional": [["Ga", 0.9939, 0.4949, 0.5862], ["Ga", 0.1616, 0.8283, 0.587], ["Ga", 0.9943, 0.9947, 0.5851], ["Ga", 0.162, 0.332, 0.5871], ["Ga", 0.3271, 0.6658, 0.5887], ["Ga", 0.3306, 0.1655, 0.5868], ["Ga", 0.4968, 0.4991, 0.5873], ["Ga", 0.6608, 0.8309, 0.5868], ["Ga", 0.4983, 0.997, 0.5875], ["Ga", 0.663, 0.3307, 0.5866], ["Ga", 0.8306, 0.6633, 0.5857], ["Ga", 0.83, 0.165, 0.5875], ["N", 0.1617, 0.6624, 0.5739], ["N", 0.3302, 0.9962, 0.5743], ["N", 0.1628, 0.1652, 0.5736], ["N", 0.329, 0.5005, 0.5744], ["N", 0.4932, 0.829, 0.5739], ["N", 0.4973, 0.3322, 0.5735], ["N", 0.6643, 0.666, 0.5734], ["N", 0.8281, 0.9984, 0.5736], ["N", 0.6634, 0.1637, 0.5739], ["N", 0.8294, 0.4959, 0.573], ["N", 0.9981, 0.8299, 0.5728], ["N", 0.9953, 0.3299, 0.5734], ["Ga", 0.1667, 0.6662, 0.5329], ["Ga", 0.3332, 0.9995, 0.5332], ["Ga", 0.1667, 0.167, 0.5328], ["Ga", 0.333, 0.5005, 0.5333], ["Ga", 0.4988, 0.8325, 0.5331], ["Ga", 0.4999, 0.3335, 0.5329], ["Ga", 0.6663, 0.6666, 0.5328], ["Ga", 0.8324, 1.0, 0.5328], ["Ga", 0.6664, 0.1662, 0.533], ["Ga", 0.8329, 0.4993, 0.5325], ["Ga", 0.0001, 0.8327, 0.5324], ["Ga", 0.9995, 0.3326, 0.5327], ["N", 0.0, 0.5, 0.5193], ["N", 0.1667, 0.8333, 0.5193], ["N", 0.0, 0.0, 0.5193], ["N", 0.1667, 0.3333, 0.5193], ["N", 0.3333, 0.6667, 0.5193], ["N", 0.3333, 0.1667, 0.5193], ["N", 0.5, 0.5, 0.5193], ["N", 0.6667, 0.8333, 0.5193], ["N", 0.5, 0.0, 0.5193], ["N", 0.6667, 0.3333, 0.5193], ["N", 0.8333, 0.6667, 0.5193], ["N", 0.8333, 0.1667, 0.5193], ["Ga", 0.0, 0.5, 0.4784], ["Ga", 0.1667, 0.8333, 0.4784], ["Ga", 0.0, 0.0, 0.4784], ["Ga", 0.1667, 0.3333, 0.4784], ["Ga", 0.3333, 0.6667, 0.4784], ["Ga", 0.3333, 0.1667, 0.4784], ["Ga", 0.5, 0.5, 0.4784], ["Ga", 0.6667, 0.8333, 0.4784], ["Ga", 0.5, 0.0, 0.4784], ["Ga", 0.6667, 0.3333, 0.4784], ["Ga", 0.8333, 0.6667, 0.4784], ["Ga", 0.8333, 0.1667, 0.4784], ["N", 0.1667, 0.6667, 0.465], ["N", 0.3333, 1.0, 0.465], ["N", 0.1667, 0.1667, 0.465], ["N", 0.3333, 0.5, 0.465], ["N", 0.5, 0.8333, 0.465], ["N", 0.5, 0.3333, 0.465], ["N", 0.6667, 0.6667, 0.465], ["N", 0.8333, 1.0, 0.465], ["N", 0.6667, 0.1667, 0.465], ["N", 0.8333, 0.5, 0.465], ["N", 0.0, 0.8333, 0.465], ["N", 1.0, 0.3333, 0.465], ["Ga", 0.1667, 0.6667, 0.424], ["Ga", 0.3333, 1.0, 0.424], ["Ga", 0.1667, 0.1667, 0.424], ["Ga", 0.3333, 0.5, 0.424], ["Ga", 0.5, 0.8333, 0.424], ["Ga", 0.5, 0.3333, 0.424], ["Ga", 0.6667, 0.6667, 0.424], ["Ga", 0.8333, 1.0, 0.424], ["Ga", 0.6667, 0.1667, 0.424], ["Ga", 0.8333, 0.5, 0.424], ["Ga", 0.0, 0.8333, 0.424], ["Ga", 1.0, 0.3333, 0.424], ["N", 0.0, 0.5, 0.4106], ["N", 0.1667, 0.8333, 0.4106], ["N", 0.0, 0.0, 0.4106], ["N", 0.1667, 0.3333, 0.4106], ["N", 0.3333, 0.6667, 0.4106], ["N", 0.3333, 0.1667, 0.4106], ["N", 0.5, 0.5, 0.4106], ["N", 0.6667, 0.8333, 0.4106], ["N", 0.5, 0.0, 0.4106], ["N", 0.6667, 0.3333, 0.4106], ["N", 0.8333, 0.6667, 0.4106], ["N", 0.8333, 0.1667, 0.4106], ["Ga", 0.0, 0.5, 0.3697], ["Ga", 0.1667, 0.8333, 0.3697], ["Ga", 0.0, 0.0, 0.3697], ["Ga", 0.1667, 0.3333, 0.3697], ["Ga", 0.3333, 0.6667, 0.3697], ["Ga", 0.3333, 0.1667, 0.3697], ["Ga", 0.5, 0.5, 0.3697], ["Ga", 0.6667, 0.8333, 0.3697], ["Ga", 0.5, 0.0, 0.3697], ["Ga", 0.6667, 0.3333, 0.3697], ["Ga", 0.8333, 0.6667, 0.3697], ["Ga", 0.8333, 0.1667, 0.3697], ["N", 0.1667, 0.6667, 0.3563], ["N", 0.3333, 1.0, 0.3563], ["N", 0.1667, 0.1667, 0.3563], ["N", 0.3333, 0.5, 0.3563], ["N", 0.5, 0.8333, 0.3563], ["N", 0.5, 0.3333, 0.3563], ["N", 0.6667, 0.6667, 0.3563], ["N", 0.8333, 1.0, 0.3563], ["N", 0.6667, 0.1667, 0.3563], ["N", 0.8333, 0.5, 0.3563], ["N", 0.0, 0.8333, 0.3563], ["N", 1.0, 0.3333, 0.3563], ["H", 0.3333, 1.0, 0.335], ["H", 0.1667, 0.1667, 0.335], ["H", 0.3333, 0.5, 0.335], ["H", 0.5, 0.8333, 0.335], ["H", 0.6667, 0.6667, 0.335], ["H", 0.6667, 0.1667, 0.335], ["H", 0.8333, 0.5, 0.335], ["H", 0.0, 0.8333, 0.335], ["H", 1.0, 0.3333, 0.335], ["Ga", 0.0054, 0.5024, 0.9989], ["Ga", 0.1705, 0.8351, 0.9989], ["Ga", 0.0049, 0.0041, 0.0002], ["Ga", 0.1694, 0.3328, 0.0001], ["Ga", 0.3384, 0.669, 0.9994], ["Ga", 0.3371, 0.1677, 0.0022], ["Ga", 0.506, 0.5041, 0.0006], ["Ga", 0.6734, 0.8394, 0.0008], ["Ga", 0.5016, 0.0015, 0.9993], ["Ga", 0.6724, 0.3374, 0.0017], ["Ga", 0.8396, 0.6712, 0.0015], ["Ga", 0.8385, 0.17, 0.9987], ["N", 0.1721, 0.6687, 0.0129], ["N", 0.3364, 0.0008, 0.014], ["N", 0.1708, 0.1684, 0.014], ["N", 0.3371, 0.5012, 0.0125], ["N", 0.5044, 0.8373, 0.0133], ["N", 0.5042, 0.3374, 0.014], ["N", 0.6712, 0.671, 0.0141], ["N", 0.839, 0.0049, 0.0134], ["N", 0.6704, 0.1683, 0.0125], ["N", 0.8388, 0.5026, 0.0138], ["N", 0.0054, 0.838, 0.0135], ["N", 0.0038, 0.3343, 0.0135], ["Ga", 0.1672, 0.6666, 0.0537], ["Ga", 0.3334, 0.9989, 0.0543], ["Ga", 0.1667, 0.1667, 0.0546], ["Ga", 0.3334, 0.5, 0.0539], ["Ga", 0.5002, 0.8337, 0.054], ["Ga", 0.5005, 0.334, 0.0547], ["Ga", 0.6673, 0.6672, 0.0546], ["Ga", 0.8342, 0.0009, 0.0542], ["Ga", 0.6672, 0.1659, 0.0539], ["Ga", 0.8347, 0.5003, 0.0544], ["Ga", 0.0014, 0.8342, 0.0542], ["Ga", 0.0001, 0.3333, 0.054], ["N", 0.0, 0.5, 0.0677], ["N", 0.1667, 0.8333, 0.0677], ["N", 0.0, 0.0, 0.0677], ["N", 0.1667, 0.3333, 0.0677], ["N", 0.3333, 0.6667, 0.0677], ["N", 0.3333, 0.1667, 0.0677], ["N", 0.5, 0.5, 0.0677], ["N", 0.6667, 0.8333, 0.0677], ["N", 0.5, 0.0, 0.0677], ["N", 0.6667, 0.3333, 0.0677], ["N", 0.8333, 0.6667, 0.0677], ["N", 0.8333, 0.1667, 0.0677], ["Ga", 0.0, 0.5, 0.1087], ["Ga", 0.1667, 0.8333, 0.1087], ["Ga", 0.0, 0.0, 0.1087], ["Ga", 0.1667, 0.3333, 0.1087], ["Ga", 0.3333, 0.6667, 0.1087], ["Ga", 0.3333, 0.1667, 0.1087], ["Ga", 0.5, 0.5, 0.1087], ["Ga", 0.6667, 0.8333, 0.1087], ["Ga", 0.5, 0.0, 0.1087], ["Ga", 0.6667, 0.3333, 0.1087], ["Ga", 0.8333, 0.6667, 0.1087], ["Ga", 0.8333, 0.1667, 0.1087], ["N", 0.1667, 0.6667, 0.1221], ["N", 0.3333, 1.0, 0.1221], ["N", 0.1667, 0.1667, 0.1221], ["N", 0.3333, 0.5, 0.1221], ["N", 0.5, 0.8333, 0.1221], ["N", 0.5, 0.3333, 0.1221], ["N", 0.6667, 0.6667, 0.1221], ["N", 0.8333, 1.0, 0.1221], ["N", 0.6667, 0.1667, 0.1221], ["N", 0.8333, 0.5, 0.1221], ["N", 0.0, 0.8333, 0.1221], ["N", 1.0, 0.3333, 0.1221], ["Ga", 0.1667, 0.6667, 0.163], ["Ga", 0.3333, 1.0, 0.163], ["Ga", 0.1667, 0.1667, 0.163], ["Ga", 0.3333, 0.5, 0.163], ["Ga", 0.5, 0.8333, 0.163], ["Ga", 0.5, 0.3333, 0.163], ["Ga", 0.6667, 0.6667, 0.163], ["Ga", 0.8333, 1.0, 0.163], ["Ga", 0.6667, 0.1667, 0.163], ["Ga", 0.8333, 0.5, 0.163], ["Ga", 0.0, 0.8333, 0.163], ["Ga", 1.0, 0.3333, 0.163], ["N", 0.0, 0.5, 0.1764], ["N", 0.1667, 0.8333, 0.1764], ["N", 0.0, 0.0, 0.1764], ["N", 0.1667, 0.3333, 0.1764], ["N", 0.3333, 0.6667, 0.1764], ["N", 0.3333, 0.1667, 0.1764], ["N", 0.5, 0.5, 0.1764], ["N", 0.6667, 0.8333, 0.1764], ["N", 0.5, 0.0, 0.1764], ["N", 0.6667, 0.3333, 0.1764], ["N", 0.8333, 0.6667, 0.1764], ["N", 0.8333, 0.1667, 0.1764], ["Ga", 0.0, 0.5, 0.2174], ["Ga", 0.1667, 0.8333, 0.2174], ["Ga", 0.0, 0.0, 0.2174], ["Ga", 0.1667, 0.3333, 0.2174], ["Ga", 0.3333, 0.6667, 0.2174], ["Ga", 0.3333, 0.1667, 0.2174], ["Ga", 0.5, 0.5, 0.2174], ["Ga", 0.6667, 0.8333, 0.2174], ["Ga", 0.5, 0.0, 0.2174], ["Ga", 0.6667, 0.3333, 0.2174], ["Ga", 0.8333, 0.6667, 0.2174], ["Ga", 0.8333, 0.1667, 0.2174], ["N", 0.1667, 0.6667, 0.2308], ["N", 0.3333, 1.0, 0.2308], ["N", 0.1667, 0.1667, 0.2308], ["N", 0.3333, 0.5, 0.2308], ["N", 0.5, 0.8333, 0.2308], ["N", 0.5, 0.3333, 0.2308], ["N", 0.6667, 0.6667, 0.2308], ["N", 0.8333, 1.0, 0.2308], ["N", 0.6667, 0.1667, 0.2308], ["N", 0.8333, 0.5, 0.2308], ["N", 0.0, 0.8333, 0.2308], ["N", 1.0, 0.3333, 0.2308], ["H", 0.3333, 1.0, 0.2521], ["H", 0.1667, 0.1667, 0.2521], ["H", 0.3333, 0.5, 0.2521], ["H", 0.5, 0.8333, 0.2521], ["H", 0.6667, 0.6667, 0.2521], ["H", 0.6667, 0.1667, 0.2521], ["H", 0.8333, 0.5, 0.2521], ["H", 0.0, 0.8333, 0.2521], ["H", 1.0, 0.3333, 0.2521], ["Ga", 0.4219, 0.7113, 0.8869], ["O", 0.4495, 0.5783, 0.8259], ["O", 0.3725, 0.6879, 0.9607], ["O", 0.364, 0.8736, 0.6762], ["Mg", 0.3203, 0.9953, 0.6455], ["Ga", 0.1286, 0.6387, 0.647], ["O", 0.5618, 0.7052, 0.9091], ["O", 0.8011, 0.3098, 0.8799], ["Ga", 0.1076, 0.4534, 0.7104], ["O", 0.2966, 0.2879, 0.9151], ["Ga", 0.2834, 0.4068, 0.8411], ["O", 0.1351, 0.7726, 0.8419], ["Ga", 0.0081, 0.3353, 0.9473], ["O", 0.6118, 0.4905, 0.7955], ["O", 0.36, 0.3624, 0.6718], ["O", 0.3666, 0.3032, 0.8246], ["Mg", 0.8258, 0.8915, 0.8415], ["O", 0.8386, 0.8201, 0.667], ["O", 0.1494, 0.9836, 0.6672], ["O", 0.1507, 0.0149, 0.9152], ["Ga", 0.8135, 0.4837, 0.6468], ["Mg", 0.3229, 0.8236, 0.9434], ["Ga", 0.5718, 0.0254, 0.7474], ["Ga", 0.188, 0.163, 0.9442], ["Mg", 0.4916, 0.3288, 0.6468], ["O", 0.6507, 0.8298, 0.6253], ["Mg", 0.1618, 0.9608, 0.8343], ["O", 0.1595, 0.3672, 0.8123], ["O", 0.0142, 0.0097, 0.9609], ["O", 0.2911, 0.9721, 0.7253], ["O", 0.1541, 0.3051, 0.9613], ["O", 0.4838, 0.01, 0.9605], ["O", 0.908, 0.9743, 0.8065], ["O", 0.7122, 0.7057, 0.8576], ["O", 0.3115, 0.6719, 0.6291], ["Mg", 0.0106, 0.1753, 0.8156], ["O", 0.3276, 0.5251, 0.8757], ["O", 0.3826, 0.5086, 0.772], ["Ga", 0.4178, 0.3749, 0.7886], ["O", 0.8136, 0.3237, 0.6683], ["Mg", 0.9208, 0.1041, 0.707], ["O", 0.9691, 0.6662, 0.7857], ["O", 0.1518, 0.8126, 0.6265], ["O", 0.7894, 0.9441, 0.7283], ["O", 0.498, 0.682, 0.671], ["Mg", 0.7698, 0.3151, 0.7101], ["Ga", 0.3031, 0.0414, 0.7646], ["O", 0.5391, 0.5352, 0.9613], ["O", 0.9495, 0.7613, 0.7239], ["Mg", 0.1102, 0.9372, 0.7074], ["Mg", 0.5755, 0.6629, 0.7852], ["Mg", 0.666, 0.6691, 0.6429], ["O", 0.4559, 0.0307, 0.7752], ["O", 0.6641, 0.9902, 0.6699], ["O", 0.0097, 0.4855, 0.9615], ["O", 0.6558, 0.6606, 0.7138], ["O", 0.3278, 0.0515, 0.8594], ["Mg", 0.3282, 0.5003, 0.647], ["O", 0.4459, 0.8184, 0.8548], ["Mg", 0.8253, 0.9844, 0.6468], ["Mg", 0.617, 0.8286, 0.7026], ["O", 0.4952, 0.503, 0.6253], ["Ga", 0.4223, 0.7303, 0.8217], ["O", 0.8301, 0.1674, 0.627], ["O", 0.1324, 0.4806, 0.67], ["O", 0.0022, 0.1884, 0.7692], ["Mg", 0.3059, 0.7877, 0.7148], ["O", 0.244, 0.6546, 0.8049], ["Mg", 0.8392, 0.9988, 0.9413], ["Ga", 0.501, 0.1746, 0.9478], ["Ga", 0.0643, 0.6363, 0.8158], ["O", 0.8716, 0.8179, 0.9131], ["O", 0.5038, 0.9934, 0.6267], ["Ga", 0.4465, 0.0468, 0.6972], ["O", 0.8969, 0.4583, 0.8199], ["O", 0.4986, 0.1607, 0.6666], ["O", 0.0963, 0.0991, 0.7202], ["Ga", 0.9939, 0.8303, 0.646], ["Mg", 0.2977, 0.8602, 0.8679], ["O", 0.6268, 0.1961, 0.8238], ["Mg", 0.8248, 0.6636, 0.6903], ["Mg", 0.1482, 0.1446, 0.6408], ["O", 0.9862, 0.4839, 0.6256], ["O", 0.1675, 0.8297, 0.9609], ["O", 0.5961, 0.1499, 0.7195], ["O", 0.065, 0.4656, 0.7648], ["Mg", 0.4733, 0.2128, 0.8391], ["O", 0.9303, 0.2848, 0.7182], ["O", 0.8158, 0.4095, 0.7495], ["O", 0.1523, 0.3287, 0.6259], ["Mg", 0.0099, 0.8335, 0.9433], ["Ga", 0.2164, 0.3726, 0.8977], ["Ga", 0.8007, 0.7833, 0.7349], ["O", 0.4942, 0.8597, 0.7286], ["O", 0.166, 0.9676, 0.791], ["Mg", 0.8099, 0.9817, 0.7724], ["Ga", 0.7155, 0.6841, 0.8951], ["Ga", 0.9908, 0.3171, 0.6486], ["O", 0.33, 0.7899, 0.904], ["O", 0.6828, 0.8469, 0.9621], ["Ga", 0.5306, 0.6912, 0.9477], ["O", 0.9765, 0.6478, 0.6662], ["O", 0.6518, 0.3412, 0.9624], ["Ga", 0.1614, 0.2314, 0.7489], ["Ga", 0.6621, 0.1559, 0.6493], ["O", 0.8552, 0.1687, 0.9599], ["O", 0.8738, 0.1783, 0.843], ["O", 0.5864, 0.3794, 0.861], ["O", 0.5729, 0.8442, 0.7989], ["Mg", 0.7824, 0.4752, 0.7877], ["O", 0.3249, 0.1627, 0.625], ["Mg", 0.9997, 0.6014, 0.7486], ["O", 0.8981, 0.0693, 0.9015], ["O", 0.5148, 0.2029, 0.9104], ["Ga", 0.7968, 0.297, 0.8405], ["O", 0.6658, 0.3282, 0.6255], ["O", 0.0111, 0.1735, 0.6695], ["O", 0.986, 0.9803, 0.6235], ["O", 0.1327, 0.6236, 0.7193], ["O", 0.8331, 0.6567, 0.6241], ["O", 0.3213, 0.227, 0.7625], ["O", 0.0492, 0.3562, 0.9094], ["Ga", 0.6641, 0.351, 0.8916], ["Ga", 0.2175, 0.4981, 0.7846], ["O", 0.8463, 0.6669, 0.9631], ["Mg", 0.5129, 0.5214, 0.6912], ["O", 0.736, 0.1147, 0.7698], ["Ga", 0.4996, 0.8361, 0.6498], ["Ga", 0.9378, 0.2263, 0.8803], ["Ga", 0.9054, 0.2925, 0.7582], ["Mg", 0.9633, 0.8427, 0.7879], ["Mg", 0.592, 0.5261, 0.8381], ["Mg", 0.5947, 0.0369, 0.8027], ["Mg", 0.3266, 0.1466, 0.8942], ["Ga", 0.9985, 0.9778, 0.8929], ["O", 0.0109, 0.9598, 0.8562], ["O", 0.3411, 0.1715, 0.9632], ["O", 0.2167, 0.3797, 0.7225], ["O", 0.7025, 0.5189, 0.9106], ["O", 0.7713, 0.7742, 0.772], ["O", 0.6725, 0.5033, 0.6693], ["Ga", 0.6927, 0.5164, 0.9489], ["O", 0.135, 0.2687, 0.8651], ["Mg", 0.1971, 0.2501, 0.6927]]}, "definitions": "The barrier for holes is the channel's valence edge less the insulator's, and that for electrons is the insulator's conduction edge less the channel's. By our own rule, the glass's valence edge passes over one filled level for every 20 anions, which in oxides usually puts it 0.2 to 0.7 eV under the highest, and with nitrogen can put it further. Its conduction edge passes over up to as many empty levels that are spread over fewer than ten atoms.", "notes_on_the_results": {"known_limit": "Against 12 measured cases on GaN and SiC, ten of this method's conduction edges were within about 0.8 eV, as often high as low. MgO's was about 3 eV too low, and that of an oxide of Al and Ti 1.5 eV too high. So a change in the barrier for electrons between insulators was no better than predicting none. "}, "run_times": ["r²SCAN and HSE06 on the channel's crystal (4 atoms): 11 s on 16 vCPUs (Intel Xeon).", "melt, quench and vibrations of the glass with PET-MAD, 6 runs (126 atoms): 2,463 to 2,593 s each on 4 vCPUs (AMD EPYC).", "r²SCAN relaxation of the glass in the DFT code, 6 runs (126 atoms): 100 to 519 s each on 16 vCPUs (AMD EPYC).", "levels of the glass in the DFT code, once with HSE06 and twice with dielectric-dependent PBE0, 6 runs (126 atoms): 366 to 614 s each on 16 vCPUs (AMD EPYC, Intel Xeon).", "melt and quench of the insulator on the channel with PET-MAD, 10 runs (312 atoms): 720 to 2,148 s each on 16 vCPUs (AMD EPYC, Intel Xeon).", "r²SCAN relaxation of the stack in the DFT code, 10 runs (402 atoms): 338 to 691 s each on 16 vCPUs (AMD EPYC, Intel Xeon)."]}